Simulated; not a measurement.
{"formula": "CoRu2B2", "space_group": "P4/mbm", "property": "plasma frequency and Fermi velocity", "method": {"name": "r²SCAN", "program": "The DFT code and BoltzTraP2 26.3.1", "known_error": "In our tests on 28 metals, its plasma frequencies missed the measured ones by 13% in the median and were mostly too high, most of all in the magnets Fe and FeSn, at 1.7 and 2.6 times the measured."}, "notes": ["BoltzTraP2 interpolated the bands from 120 irreducible k-points. The sums over the Fermi surface are at 300 K, without spin–orbit coupling. The plasma frequency is Drude's, unscreened. All electrons are taken to have one mean free path λ, which isn't calculated. Correlations that make electrons heavier are left out.", "These are the figures of the magnetic order that is given, and can change much with that order.", "The remaining notes are on the crystal's structure and ground state.", "r²SCAN puts the magnetic metals Cr, Fe and Co too low in energy beside many of their compounds, so one that has been made can seem unstable, most of all where that element is among its competing phases.", "r²SCAN can give a metal moments that are too large, or that the real one lacks, and can choose the wrong order."], "values": {"plasma_frequency_eV": 2.81, "rms_fermi_velocity_1e5_m_per_s": 2.34, "resistivity_times_mean_free_path_1e-16_ohm_m2": 16.0, "lowest_plasma_frequency_eV": 2.56, "highest_plasma_frequency_eV": 3.24, "resistivity_times_mean_free_path_along_best_axis_1e-16_ohm_m2": 12.4, "resistivity_times_mean_free_path_along_worst_axis_1e-16_ohm_m2": 18.6}, "structure": {"cell": {"a": 5.317, "c": 3.405}, "sites": [["Co", "2a", 0, 0, 0], ["Ru", "4h", 0.1784, 0.6784, 0.5], ["B", "4g", 0.3767, 0.8767, 0]], "relaxed_in": "r²SCAN", "starting_structure": "a calculated one from the Alexandria database"}, "ground_state": {"method": "r²SCAN", "program": "dft", "energy_above_hull_meV_per_atom": 103, "magnetic_order": "antiferromagnetic"}, "notes_on_the_results": {"notes": ["The plasma frequency is 2.56 eV in the ab plane and 3.24 along c, with a root mean square of 2.81. On their own k-mesh, these sums have 0.53 states per eV and atom at the Fermi level.", "The resistivity times λ is 18.6 × 10⁻¹⁶ Ω m² in the ab plane and 12.4 along c, with a harmonic mean of 16.0."]}, "run_times": {"this_property": ["r²SCAN single point with band energies, 3 runs (20 atoms, 490 k-points, spin-polarised): from 15 s (bands at 48 k-points) to 42 s (bands at 320 k-points) on 16 vCPUs (AMD EPYC), summing to 85 s.", "BoltzTraP2, band interpolation and Boltzmann transport, 2 runs (20 atoms, 18 bands): 3 s (48 irreducible k-points) and 4 s (120 irreducible k-points) on 4 vCPUs (Intel Xeon).", "Together these used 23 vCPU-minutes."]}}